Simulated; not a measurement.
{"formula": "CuBSe2", "space_group": "Pna2_1", "property": "point defect", "of": {"defect": "B on Se's site", "site": ["Se", "4a", 0.1072, 0.144, 0.607]}, "method": {"name": "r²SCAN supercell at one k-point, searched from several starting structures in PBEsol, corrected for its size, and set against HSE06's band edges", "program": "VASP 6.6.1, with our DFT code for the band edges and the permittivity, and pydefect 0.10.1 for the correction"}, "notes": ["The remaining notes are on the crystal's structure and ground state.", "r²SCAN puts Cu's and Ag's filled d levels too high, so such a compound's gap is typically 0.6 to 1.1 eV too narrow, and can close."], "caution": "Some of these results are doubtful; see the notes after them.", "values": {"host_band_gap_eV": 2.6, "stable_charges": [1, -1, -3], "further_charges_may_be_stable": true, "transition_levels": [{"charges": "+1/-1", "above_valence_band_eV": 0.27, "below_conduction_band_eV": 2.34}, {"charges": "-1/-3", "above_valence_band_eV": 1.79, "below_conduction_band_eV": 0.82}], "formation_energy_with_fermi_level_at_valence_band_top_eV": {"+1": 2.83, "-1": 3.36, "-2": 5.16, "-3": 6.94}, "formation_energy_with_fermi_level_in_mid_gap_eV": 2.06, "growth_for_these_energies": {"favours_the_defect": "most", "chemical_potentials_from_elements_at_0_K_eV": {"B": -0.16, "Se": -0.31}, "in_equilibrium_with": ["the phases into which the crystal would decompose, in its place", "solid BSe from our own calculations", "solid B₇Se₃ from our own calculations"]}, "opposite_growth": {"chemical_potentials_from_elements_at_0_K_eV": {"B": -0.37, "Se": -0.11}, "in_equilibrium_with": ["the phases into which the crystal would decompose, in its place", "solid BSe from our own calculations", "solid BSe₂ from the Materials Project"], "adds_to_formation_energy_eV": 0.41}, "capture_of_a_carrier": {"charge_before": -3, "captures": "hole", "zero_phonon_line_eV": 1.78, "relaxation_energy_eV": 0.2, "mean_phonon_energy_meV": 41, "huang_rhys_factor": null, "classical_barrier_to_nonradiative_capture_eV": 3.03, "emission_peak_if_radiative_eV": 1.57, "emission_width_at_300_K_eV": 0.27}}, "structure": {"cell": {"a": 6.137, "b": 7.381, "c": 5.986}, "sites": [["Cu", "4a", 0.0876, 0.1257, 0], ["B", "4a", 0.0647, 0.6266, 0.0084], ["Se", "4a", 0.0577, 0.6044, 0.6558], ["Se", "4a", 0.1072, 0.144, 0.607]], "relaxed_in": "r²SCAN", "starting_structure": "a calculated one from the Alexandria database"}, "ground_state": {"method": "r²SCAN", "program": "our DFT code", "energy_above_hull_meV_per_atom": 44, "magnetic_order": "none"}, "notes_on_the_results": {"notes": ["Charges from +1 to −3 were calculated, in a supercell of 64 atoms whose images lie 11.3 Å apart. There, at one mean-value k-point, away from Γ, VASP relaxed 16 defect structures with PBEsol, and then, with r²SCAN, the best at each charge that the defect held. A relaxation stops, often at its first step in the second functional, once it is predicted to gain under 4 meV more in the first or 8 meV in the second, and that gain is counted. One that runs out of steps may have up to 50 meV left. The size correction (after Kumagai and Oba) uses a static permittivity of 9.3 to 9.8 by axis. Of two sites it is on the one that is lowest at a charge of −3, by 0.03 eV in PBEsol. Its other charges were started only there, and on another site its levels may differ.", "Aligned by the mean electrostatic potential, HSE06's valence-band top lies 0.55 eV below r²SCAN's, and its conduction-band bottom 0.19 eV above r²SCAN's, whose gap is 1.86 eV with the supercell's settings. Unless it is said below, a deep level stays put while those edges move, so its depth changes by that edge's shift.", "The level (+1/−1) takes more than one electron at once (negative U), and there the charge 0 lies 0.20 eV higher by a hydrogen-like estimate. The level (−1/−3) takes more than one electron at once, but there the charge −2 lies 0.01 eV higher, so near that a negative U isn't shown.", "At a charge of −3, it has 2 B at 1.57 Å and 2 Cu at 2.06 Å, where Se had 2 B at 2.09 Å and 2 Cu at 2.36 to 2.41 Å, and 2 B atoms have moved 0.9 to 1.1 Å off their sites. At a charge of −1, it has 2 B at 1.71 Å and 2 Cu at 2.05 to 2.12 Å, where Se had 2 B at 2.09 Å and 2 Cu at 2.36 to 2.41 Å, and lies 0.4 Å off the site. At a charge of +1, it has 1 B at 1.63 Å and 2 Cu at 1.99 Å, where Se had 2 B at 2.09 Å and 2 Cu at 2.36 to 2.41 Å (of which 1 B is now 3.49 Å away), and lies 0.8 Å off the site.", "These energies put the crystal 44 meV per atom above its competing phases of other formulas, so it is taken as level with them, which narrows the chemical potentials' range or fixes them.", "At a charge of −3 the defect can capture a hole from the valence-band top, which frees 1.78 eV. The atoms then move, by 8.6 amu^½ Å in mass-weighted distance, and give 0.20 eV to phonons, so the emission peaks at 1.57 eV. Of that relaxation, 0.04 eV is the correction for the cell's size, mostly for the ions' polarisation beyond it. The motion and its forces are only those within the cell. By the forces that set off that motion, the phonons' mean energy is 41 meV, and so the Huang–Rhys factor is 5.0. That makes the band 0.22 eV wide at half its height in the cold, and 0.27 eV at 300 K. The two states' parabolas cross 3.0 eV up, which is the classical barrier to capture without light. Any error in HSE06's gap passes into these energies. This capture is at the level (−2/−3), 1.78 eV above the valence-band top and 0.83 eV below the conduction-band bottom. That isn't among the levels above, since the state at a charge of −2 misses being stable by 0.01 eV where it comes nearest. In that state, with one unpaired electron and 61% of the atoms' spin on one B and two Cu, it has 2 B at 1.67 Å and 2 Cu at 2.03 to 2.08 Å, where Se had 2 B at 2.09 Å and 2 Cu at 2.36 to 2.41 Å, and lies 0.3 Å off the site. Stiff modes rule the phonons' mean energy, and far softer ones the atoms' motion, so that Huang–Rhys factor can't be trusted. In our tests in GaN, this method's emission peaks were 0.15 to 0.9 eV too low.", "A separate search, for the crystal's doping limits, found this defect lower, with a formation energy at the valence-band top of 3.04 eV at a charge of −1 and 4.71 eV at −2, though perhaps on another site. So a stable charge or a level may be missing or wrong here.", "With the Fermi level less than 0.29 eV below the conduction-band bottom its energy is below zero, so it would form until it had pushed the Fermi level back.", "The size correction reaches 2.1 eV, so the energy at a charge of −3 is less sure. The level (+1/−1) lies inside r²SCAN's own valence band, and would leave the gap if it moved with that edge to HSE06's. Only the nearest neighbours are listed, so longer bonds may be left out. HSE06 often makes so wide a gap too narrow, by a few tenths of an eV or, in the widest, by over 2 eV, so levels may lie further from one edge or both than is given, and one just inside the true gap may be missed. The edges' error also passes into the formation energies of charged states, and of those with a shallow or localised carrier.", "Another form of this crystal is 2 meV per atom lower, so this one may be unstable to a distortion that this supercell can't hold."], "on_the_method": {"known_error": "This sort of defect wasn't checked systematically, but donors' levels deeper than 0.1 eV were 0.4 eV from measured ones on average, and anion vacancies' 0.6 eV; formation energies were 0.5 eV off for Schottky and Frenkel pairs, nearly all in halides, and a like calculation of neutral oxygen vacancies was 0.8 eV off."}}, "run_times": {"this_property": ["Our DFT code, r²SCAN single point (16 atoms, 36 k-points): 13 s on 4 vCPUs (AMD EPYC).", "Our DFT code, HSE06 single point with band energies (16 atoms, 32 k-points, bands at 4 k-points): 2.3 min on 16 vCPUs (AMD EPYC).", "Our DFT code, r²SCAN single point with band energies (16 atoms, 64 k-points, bands at 4 k-points): 21 s on 4 vCPUs (AMD EPYC).", "Our DFT code, r²SCAN DFPT Γ-point phonons, permittivity and Born charges with their ground state (16 atoms, 72 k-points, further k-points of its own for the field's response): 2.1 min on 16 vCPUs (AMD EPYC).", "pydefect, finite-size charge corrections, 19 runs: 2 to 3 s each on 4 vCPUs (AMD EPYC), summing to 43 s.", "Its runs, timed or not, include those on the perfect crystal, and any on an element, but not those behind its hull of competing phases."]}}